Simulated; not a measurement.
{"formula": "ZnBeTe2", "space_group": "R3m", "property": "Pockels effect", "method": {"name": "r²SCAN perturbation theory for χ⁽²⁾, the Raman tensors and the Born charges, and r²SCAN+rVV10 finite displacements for the vibrations at Γ, in a clamped cell at 0 K and at low optical frequency", "program": "The DFT code, with our own scripts for combining those by Veithen, Gonze and Ghosez's formula", "known_error": "In our tests on ten bulk crystals with gaps over 1.5 eV in r²SCAN, a main entry was typically 16% from the measured one and 0.6 to 1.3 times it, but three or four times off against films of AlN and GaN, and other entries were rougher."}, "notes": ["r is in Voigt's notation, with x along a and z along c. Symmetry gives the entries that aren't listed, and all change sign in the inverted crystal.", "Each largest value is over all polarisations of the light and directions of the field. The field's sense, which isn't given, is the one that makes r positive, and its parts' signs follow that.", "A field E changes the refractive index n by −n³rE/2.", "The values leave out spin–orbit coupling.", "The remaining notes are on the crystal's structure and ground state.", "The gap in r²SCAN+rVV10 is typically 20 to 30% too narrow, by our tests.", "With spin–orbit coupling a gap in r²SCAN+rVV10 is usually too narrow, so it needn't be nearer the real one than the gap without."], "values": {"largest_r_pm_per_V": 1.92, "largest_n3r_pm_per_V": 38.9, "largest_n3r_over_the_permittivity_along_the_field_pm_per_V": 4.19, "of_the_largest_r": {"light_polarised": "along c", "field": "along c", "electrons_part_pm_per_V": 2.16, "ions_part_pm_per_V": -0.25, "clamped_permittivity_along_the_field": 9.28, "vibrations_that_give_most": [{"frequency_cm-1": 463, "part_pm_per_V": -0.35, "kinetic_energy": "97% on Be"}, {"frequency_cm-1": 152, "part_pm_per_V": 0.33, "kinetic_energy": "96% on Te"}, {"frequency_cm-1": 194, "part_pm_per_V": -0.23, "kinetic_energy": "76% on Zn and 24% on Te"}]}, "r_pm_per_V": {"r33": -1.92, "r22": 1.2, "r51": 0.83, "r13": 0.69}, "electrons_parts_pm_per_V": {"r33": -2.16, "r22": 1.45, "r51": 0.95, "r13": 0.97}, "ions_parts_pm_per_V": {"r33": 0.25, "r22": -0.25, "r51": -0.12, "r13": -0.28}, "refractive_indices_for_light_polarised": {"across c": 2.701, "along c": 2.726}}, "structure": {"cell": {"a": 4.146, "c": 20.369}, "sites": [["Zn", "3a", 0, 0, 0], ["Be", "3a", 0, 0, 0.4988], ["Te", "3a", 0, 0, 0.1286], ["Te", "3a", 0, 0, 0.6184]], "relaxed_in": "r²SCAN+rVV10", "starting_structure": "a calculated one from the Alexandria database"}, "ground_state": {"method": "r²SCAN+rVV10", "program": "dft", "energy_above_hull_meV_per_atom": 28, "magnetic_order": "none"}, "notes_on_the_results": {"notes": ["The electrons' response keeps r²SCAN's own gap, which is about 2.2 eV on its k-mesh, though a mesh can miss the band edges. The cell is clamped, as above its acoustic resonances, so the part that a piezoelectric strain adds is left out.", "The product n³r is largest for about the same light and field as r.", "The ratio of n³r to the clamped permittivity along the field is largest for about the same light and field as r."]}, "run_times": {"this_property": ["r²SCAN DFPT Raman tensors and χ⁽²⁾ with their ground state (4 atoms, 6×6×6 k-mesh, 12×12×12 k-mesh for the density and further k-points of its own for the field's response): 2.4 min on 16 vCPUs (Intel Xeon).", "r²SCAN+rVV10 finite-difference Γ-point phonons with their ground state (4 atoms, 196 k-points): 24 s on 16 vCPUs (Intel Xeon).", "r²SCAN DFPT permittivity and Born charges with their ground state (4 atoms, 196 k-points, further k-points of its own for the field's response): 33 s on 4 vCPUs (Intel Xeon).", "Together these used 46 vCPU-minutes."]}}